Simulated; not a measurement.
{"formula": "Sc2HfPt3Ge3", "space_group": "Amm2", "property": "relaxed structure and formation energy", "method": {"name": "r²SCAN", "program": "our DFT code", "known_error": "On alloys and other crystals with few anions or none in our tests, it missed measured formation enthalpies by 0.05 eV per atom and volumes by 1.5% on average. Its competing phases and elements may have used any of our builds. Put on one zero, their energies agreed within 0.13 meV per atom in nine of ten, but about one magnetic run in fifty ended in another state."}, "notes": ["A learned potential took the relaxation's first steps, and DFT finished it. No distortion of lower symmetry was looked for, except any that an order of spins or orbitals brings, so the crystal may be unstable against one.", "The values with spin–orbit coupling rest on a further run, with no atom moved. All the others leave it out. In our tests on six compounds, our DFT code and VASP differed by 0.01 eV per atom on average in the coupling's effect on the formation energy.", "The hull is built from a list of measured and predicted phases of these elements, in the same method. Most of those were relaxed by a learned potential and then loosely by DFT, which in a few left the potential's cell as it was.", "In our tests the cohesive energies of 22 transition metals missed by 0.4 eV per atom on average, and a compound carries its elements' errors in proportion.", "The states at the Fermi level are averaged over about 0.1 eV.", "A label such as Pt1 counts that element's sites, in the structure's order.", "The formation energy is relative to hcp Sc (ferromagnetic in r²SCAN, unlike the real metal; the moments lower that metal by about 40 meV per Sc atom), hcp Hf, fcc Pt and diamond Ge.", "Our list of phases has no other structure of this formula, so none was compared."], "structure": {"cell": {"a": 3.989, "b": 11.494, "c": 6.659}, "sites": [["Sc", "4d", 0, 0.2116, 0], ["Hf", "2a", 0, 0, 0.3631], ["Pt", "2b", 0.5, 0, 0.04], ["Pt", "4e", 0.5, 0.1278, 0.662], ["Ge", "2a", 0, 0, 0.7843], ["Ge", "4e", 0.5, 0.1663, 0.2895]], "relaxed_in": "r²SCAN", "before_relaxation": {"source": "a calculated one from the Open Quantum Materials Database", "space_group": "Amm2", "cell": {"a": 3.996, "b": 11.584, "c": 6.713}, "sites": [["Sc", "4d", 0, 0.2113, 0], ["Hf", "2a", 0, 0, 0.3657], ["Pt", "2b", 0.5, 0, 0.0436], ["Pt", "4e", 0.5, 0.1267, 0.6603], ["Ge", "2a", 0, 0, 0.7887], ["Ge", "4e", 0.5, 0.1674, 0.2889]]}}, "values": {"formation_energy_eV_per_atom": -1.037, "energy_above_hull_meV_per_atom": 85, "cohesive_energy_eV_per_atom": 5.83, "band_gap_eV": 0.0, "states_at_fermi_level_per_eV_per_atom": 0.59, "unenhanced_sommerfeld_coefficient_mJ_per_K2_per_mol_of_atoms": 1.4, "density_g_per_cm3": 11.65, "volume_Å3_per_atom": 16.96, "magnetic_order": "none", "formation_energy_with_spin_orbit_eV_per_atom": -1.024, "band_gap_with_spin_orbit_eV": 0.0, "states_at_fermi_level_with_spin_orbit_per_eV_per_atom": 0.58, "dimensions_of_bonding": 3, "is_polar": true, "nearest_neighbours_Å": {"Pt–Ge": 2.51, "Hf–Ge": 2.8, "Sc–Ge": 2.81}, "neighbours": {"Sc": "5 Ge (2 at 2.81 and 3 at 2.82 Å), 6 Pt (2 at 2.92 and 4 at 3.16 Å), 2 Hf at 3.43 and 3.44 Å and 2 Sc at 3.44 Å", "Hf": "5 Ge (1 at 2.80 and 4 at 2.81 Å), 6 Pt (2 at 2.93 and 4 at 3.18 Å) and 4 Sc (2 at 3.43 and 2 at 3.44 Å)", "Pt1": "4 Ge (2 at 2.53 and 2 at 2.62 Å), 2 Pt at 2.91 Å, 2 Hf at 2.93 Å and 4 Sc at 3.16 Å", "Pt2": "4 Ge (1 at 2.51, 1 at 2.52 and 2 at 2.61 Å), 2 Pt at 2.91 and 2.94 Å, 4 Sc (2 at 2.92 and 2 at 3.16 Å) and 2 Hf at 3.18 Å", "Ge1": "6 Pt (4 at 2.61 and 2 at 2.62 Å), 1 Hf at 2.80 Å and 2 Sc at 2.82 Å", "Ge2": "3 Pt (1 at 2.51, 1 at 2.52 and 1 at 2.53 Å), 2 Hf at 2.81 Å and 4 Sc (2 at 2.81 and 2 at 2.82 Å)"}, "shortest_distances_of_other_pairs_Å": {"Ge–Ge": 3.82, "Hf–Hf": 3.99}, "lowest_mixture_of_other_formulas": [{"formula": "ScPtGe", "space_group": "Pnma", "share_of_atoms": 0.667, "formation_energy_eV_per_atom": -1.149, "structure_is_from": "the Materials Project"}, {"formula": "HfPtGe", "space_group": "F-43m", "share_of_atoms": 0.333, "formation_energy_eV_per_atom": -1.07, "structure_is_by_analogy": true}], "energy_above_that_mixture_meV_per_atom": 85}, "notes_on_the_results": {"notes": ["No lower state came from starting with parallel spins."]}, "run_times": {"relaxation_and_ground_state": ["The learned potential PET-MAD, first guess at the structure, which DFT may not use (9 atoms): 13 s on 4 vCPUs (Intel Xeon).", "Our DFT code, r²SCAN single point, 5 runs (9 atoms): from 17 s (224 k-points, light settings) to 45 s (648 k-points) on 4 vCPUs, summing to 2.6 min.", "Our DFT code, r²SCAN relaxation (9 atoms, 240 k-points, 5 steps): 13 s on 16 vCPUs (Intel Xeon).", "Our DFT code, r²SCAN single point with band energies (9 atoms, 300 k-points, bands at 247 k-points): 9 s on 16 vCPUs (AMD EPYC).", "Our DFT code, r²SCAN single point with density of states (9 atoms, 150 k-points, 1,200-point k-mesh for the density of states): 20 s on 16 vCPUs (Intel Xeon).", "Our DFT code, r²SCAN+SOC single point with density of states (9 atoms, 150 k-points, 1,200-point k-mesh for the density of states): 37 s on 16 vCPUs (AMD EPYC).", "Together these used 32 vCPU-minutes."]}}